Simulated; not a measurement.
{"material": "amorphous Al₅₆Hf₄₄ oxide", "nominal_atomic_percent": {"Al": 20.59, "Hf": 16.18, "O": 63.24}, "how_its_cells_were_made": "The learned potential PET-MAD-S 1.6 cooled 6 melts of about 99 atoms (starting temperature 3900 to 4400 K) at 86 to 97 K/ps, with its pressure corrected to DFT's, to 45% of their starting temperature, and then to 300 K in a few ps. VASP, in r²SCAN+rVV10 without spin, then relaxed each glass's atoms and volume at 0 K. Springs kept the hot anions from pairing. So fast a quench leaves more disorder than a real glass has, and the composition may really crystallise or unmix.", "cell": "Number 5 of 6. One cell's values scatter about the glass's.", "atoms_in_the_cell": {"Al": 20, "Hf": 16, "O": 62}, "structure": {"method": "A learned potential's quench, last relaxed in r²SCAN+rVV10 by our DFT code.", "cubic_cell_side_angstrom": 10.439, "positions_angstrom": {"Al": [[7.58, 6.73, 4.26], [3.7, 0.92, 4.21], [9.44, 9.48, 3.44], [6.3, 9.79, 4.19], [5.36, 1.69, 6.21], [1.31, 9.3, 4.87], [4.91, 5.08, 6.88], [8.0, 8.29, 9.63], [8.69, 1.14, 5.38], [1.93, 6.41, 3.8], [3.76, 8.75, 2.82], [0.96, 1.47, 3.0], [6.27, 9.6, 1.0], [6.43, 7.7, 6.72], [2.64, 7.06, 6.71], [0.48, 4.03, 0.03], [7.25, 5.44, 8.52], [9.04, 3.07, 7.96], [9.21, 8.51, 6.4], [1.73, 3.54, 4.38]], "Hf": [[0.75, 9.64, 0.68], [4.7, 5.44, 3.88], [6.46, 6.03, 1.13], [0.22, 0.42, 7.79], [9.07, 3.9, 2.79], [3.54, 8.25, 9.88], [5.7, 2.53, 2.12], [7.2, 3.81, 5.39], [9.81, 6.97, 1.86], [7.2, 0.34, 8.11], [8.54, 1.37, 0.61], [3.23, 0.11, 7.53], [3.49, 0.81, 0.6], [1.88, 3.8, 7.84], [0.16, 6.88, 9.06], [4.15, 4.45, 10.21]], "O": [[1.88, 1.76, 7.97], [1.86, 7.54, 5.2], [8.8, 10.25, 6.79], [1.59, 6.12, 7.84], [10.1, 8.65, 4.96], [9.81, 2.0, 6.77], [5.4, 3.45, 6.46], [2.51, 10.28, 9.45], [3.63, 1.32, 5.99], [4.88, 9.8, 10.34], [5.72, 3.56, 3.88], [8.32, 5.56, 1.61], [0.22, 5.73, 0.32], [6.79, 7.91, 0.49], [9.52, 0.12, 1.84], [8.12, 1.99, 9.03], [6.15, 5.64, 5.37], [0.4, 5.88, 3.13], [7.21, 1.71, 6.36], [8.45, 7.88, 3.12], [9.91, 2.96, 0.92], [7.07, 8.71, 8.07], [3.83, 4.43, 8.2], [6.74, 0.79, 1.53], [8.01, 10.29, 4.25], [5.27, 0.65, 7.75], [1.58, 9.97, 6.54], [10.16, 8.5, 7.89], [7.65, 10.08, 10.02], [5.5, 9.19, 2.66], [8.0, 7.34, 5.94], [0.38, 3.12, 3.31], [5.79, 8.68, 5.44], [10.41, 3.9, 8.74], [0.23, 0.36, 4.16], [3.77, 5.97, 5.91], [8.46, 6.59, 9.02], [8.46, 2.6, 4.32], [0.51, 8.6, 2.46], [2.39, 2.02, 3.9], [2.21, 3.89, 10.18], [3.47, 8.35, 7.76], [8.35, 5.12, 4.25], [6.34, 4.8, 9.88], [6.2, 6.54, 3.06], [2.93, 9.73, 4.06], [1.61, 0.97, 1.42], [1.56, 7.98, 10.02], [4.27, 6.51, 0.03], [1.43, 3.94, 6.01], [5.49, 0.89, 4.55], [10.22, 0.43, 9.71], [4.63, 2.47, 0.24], [7.61, 3.0, 1.72], [5.92, 6.31, 7.74], [3.47, 7.06, 3.11], [2.95, 9.19, 1.3], [9.58, 8.23, 0.14], [7.97, 4.32, 7.34], [4.2, 1.15, 2.43], [2.74, 4.8, 3.77], [4.98, 4.61, 1.74]]}}, "density": {"method": "The volume that VASP's r²SCAN+rVV10 gave after the learned potential's quench.", "known_error": "It was 4% from the measured density (root mean square) in 45 oxide glasses and dense films.", "g_per_cm3": 6.4}, "thermal_conductivity": {"method": "Calculated by the harmonic theory of Allen and Feldman, in r²SCAN+rVV10 without spin, by our plane-wave PAW DFT code. That relaxed the cell's atoms again at its volume, to 0.003 eV/Å, and found its force constants by perturbation theory, at 500 eV and Γ. They were interpolated to 4×4×4 wavevectors, with the long-ranged forces of the Born charges. A mode's diffusivity sums its couplings to the others by the heat flux, and we gave that sum's delta function a Gaussian's standard deviation of 1.4 meV, which is four spacings of the lower half of the modes. The modes have Bose–Einstein statistics, and the structure is frozen at every temperature. Anharmonicity, the long free paths of sound waves, any electrons' heat and a film's interfaces are left out.", "known_error": "It usually reads low, and it failed its check on films. For about 55 bulk oxide glasses at room temperature, it gave a median 0.8 of the measured value, and 0.65 to 1.1 for eight in ten. About a quarter of those were measured as diffusivities, which we multiplied by our own heat capacities. For 19 oxide and nitride films the median was 0.8 too, but that range was 0.5 to 1.6, and it predicted the changes between one laboratory's films no better than assuming none. In–Zn and In–Ga–Zn oxides read 0.45 to 0.75, and no oxide of Hf or Zr could be checked. Other temperatures are nearly unchecked, and the cold values can be much lower still, as Si₃N₄'s was at 100 K.", "at_300_k_w_per_m_k": 0.937, "along_x_y_and_z_at_300_k_w_per_m_k": [0.984, 0.948, 0.879], "by_temperature_w_per_m_k": {"100 K": 0.381, "150 K": 0.574, "200 K": 0.73, "250 K": 0.849, "300 K": 0.937, "400 K": 1.05, "500 K": 1.12, "600 K": 1.16}}, "dielectric_response": {"method": "Perturbation theory in r²SCAN+rVV10 by our DFT code, on a shifted 2×2×2 mesh, with the ions' part from the harmonic modes at Γ. One soft mode can dominate that part in a cell.", "known_error": "These weren't themselves checked against measurements. In 356 oxide cells both constants were a median 2% above those of a method in VASP, whose static constant erred by about 25% against measured oxides. That one was 1.6 to 1.8 times too high for five of nine films with much La or Zr, and only 0.4 to 0.6 of the four highest measured constants, those of Nb₂O₅, SrTa₂O₆, LaLuO₃ and a bismuth borate.", "electronic_dielectric_constant": 3.53, "static_dielectric_constant": 13.9, "mean_born_charges_e": {"Al": 2.94, "Hf": 4.67, "O": -2.16}}, "run_times": ["r²SCAN+rVV10 relaxation, perturbation theory with a field and Allen–Feldman sums in our DFT code (98 atoms): 563 s on 16 vCPUs (AMD EPYC)."]}